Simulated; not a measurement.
{"material": "amorphous Al₃₇In₃₅Sn₂₈ oxide", "family": "amorphous oxide semiconductors", "design": {"base": "In", "second": "Al", "second_percent": 37, "third": "Sn", "third_percent": 28, "fourth": null, "fourth_percent": 0}, "nominal_atomic_percent": {"Al": 14.02, "In": 13.26, "O": 62.12, "Sn": 10.61}, "method": "The learned potential PET-MAD-S 1.6 cooled 6 melts of about 102 atoms (starting temperature 3600 to 4000 K) at 80 to 88 K/ps, with its pressure corrected to DFT's, to 45% of their starting temperature, and then to 300 K in a few ps. r²SCAN+rVV10 then relaxed each glass's atoms and volume at 0 K. Springs kept the hot anions from pairing. So fast a quench leaves more disorder than a real glass has, and the composition may really crystallise or unmix. VASP then calculated the cells in r²SCAN+rVV10 at one k-point, without spin. A cell counts as relaxed if no force is over 0.15 eV/Å. A learned potential proposes how the ions follow a strain or a field, and directions in which it slides are pinned. That can leave one cell's modulus a fifth too high. The moduli are Voigt's averages, an upper bound. Neighbours are counted within 1.32 times the cation's usual distance to its three nearest anions, and their means are over the cations. The mean bond length averages each kind of bond's median. The formation energy is from the elements' crystals and molecules, whose runs had their own cutoff and k-meshes, with no correction. The electrons' responses are plain r²SCAN's. The spectrum is of independent electrons on a finer mesh, with the empty bands raised by HSE06's shift. Tauc's line is fitted where α is 30,000 to 200,000 per cm, and no gap is given where it ends well below the cells' lowest transitions. The index is at 633 nm, from ε∞ in a finite field, with that spectrum's dispersion.", "check_against_measurements": {"summary": "Against measurements on dense films and bulk glasses of oxides and oxynitrides, this method's mean error, and its root-mean-square error in a change, were: density 1% low and 5% (45 cases); Young's modulus 18% low and 21% (29 cases); index 1% high and 3% (34 cases); dielectric constant κ 3% low and 37% (76 cases); Tauc gap 13% low and 23% (31 cases, and 1 with no value). Over amorphous materials of all sorts, they were 1% high and 2% for 50 bond lengths, and 1% high and 13% for 53 coordination numbers. No formation energy or thermal conductivity was compared.", "properties": {"density": {"bar": "met", "least_change_taken_as_resolved": "12%"}, "Young's modulus": {"bar": "missed, with an error in a change of 21% (23% among films), against a bar of 11% and 64% for predicting no change", "least_change_taken_as_resolved": "26%"}, "refractive index": {"bar": "missed, with an error in a change of 4.1% among films, against a bar of 3.5% and 19% for predicting no change", "least_change_taken_as_resolved": "7%"}, "dielectric constant κ": {"bar": "missed, with an error in a change of 37% (45% among films), against a bar of 15% and 90% for predicting no change", "least_change_taken_as_resolved": "57%"}, "mean bond length": {"bar": "missed, with an error in a change of 2.7% among films, against a bar of 2% and 22% for predicting no change", "least_change_taken_as_resolved": "4%"}, "mean coordination number": {"bar": "missed, with an error in a change of 13% (15% among films), against a bar of 10% and 69% for predicting no change", "least_change_taken_as_resolved": "17%"}}}, "density_g_per_cm3": {"mean": 5.726, "standard_error": 0.032, "cells": 6}, "youngs_modulus_gpa": {"mean": 132.453, "standard_error": 4.634, "cells": 6}, "refractive_index": {"mean": 1.954, "standard_error": 0.005, "cells": 4}, "static_dielectric_constant": {"mean": 13.188, "standard_error": 0.508, "cells": 4}, "mean_coordination": {"mean": 5.33, "standard_error": 0.052, "cells": 6}, "mean_bond_length_angstrom": {"mean": 2.021, "standard_error": 0.004, "cells": 6}, "formation_energy_ev_per_atom": {"mean": -2.277, "standard_error": 0.011, "cells": 6}, "reuss_lower_bound_on_youngs_modulus_gpa": 122.057, "neighbours": {"Al": {"O": {"number": 4.651, "median_distance_angstrom": 1.82}}, "In": {"O": {"number": 5.695, "median_distance_angstrom": 2.158}}, "O": {"Al": {"number": 1.047, "median_distance_angstrom": 1.82}, "In": {"number": 1.223, "median_distance_angstrom": 2.158}, "Sn": {"number": 0.982, "median_distance_angstrom": 2.065}}, "Sn": {"O": {"number": 5.769, "median_distance_angstrom": 2.065}}}, "notes_on_the_results": {"remarks": ["HSE06's highest filled and lowest empty levels at Γ, which may be a defect's, lie 2.95, 2.83, 2.84, 2.91 eV apart in the cells. It puts the six levels on each side of the gap 1.13 eV further apart, on average, than r²SCAN does.", "No Tauc gap is given, since the fitted line ends below the cells' lowest transitions.", "The cells' own indices are 1.962, 1.951, 1.961, 1.942, and those cells' mean density is 5.747 g/cm³."]}, "run_times": ["melt and quench on the learned potential PET-MAD-S 1.6 (with VASP's single points, to correct its pressure), 6 runs (100 to 103 atoms): 2,999 to 4,299 s each on 16 vCPUs (AMD EPYC).", "r²SCAN+rVV10 relaxation in VASP, 6 runs (100 to 103 atoms): 355 to 1,814 s each on 16 vCPUs (AMD EPYC, Intel Xeon).", "r²SCAN response to a field in VASP, 4 runs (100 to 103 atoms): 1,667 to 3,076 s each on 16 vCPUs (AMD EPYC, Intel Xeon).", "r²SCAN+rVV10 force constants in VASP, 4 runs (100 to 103 atoms): 747 to 1,162 s each on 16 vCPUs (AMD EPYC, Intel Xeon).", "r²SCAN+rVV10 elastic constants in VASP, 6 runs (100 to 103 atoms): 1,037 to 1,899 s each on 16 vCPUs (AMD EPYC, Intel Xeon).", "HSE06 levels in VASP, 4 runs (100 to 103 atoms): 103 to 267 s each on 16 vCPUs (AMD EPYC, Intel Xeon).", "r²SCAN optical spectrum in VASP, 4 runs (100 to 103 atoms): 827 to 1,879 s each on 16 vCPUs (AMD EPYC, Intel Xeon)."]}